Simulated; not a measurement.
{"formula": "Sr3UO6", "space_group": "P2_1/c", "property": "relaxed structure and formation energy", "method": {"name": "r²SCAN", "program": "dft", "known_error": "On compounds of Pa to Cm in our tests, with or without rVV10, it missed over 50 measured formation enthalpies by 0.07 to 0.08 eV per atom and 147 volumes by 2.2% on average."}, "notes": ["A learned potential took the relaxation's first steps, and DFT finished it. No distortion of lower symmetry was looked for, except any that an order of spins or orbitals brings, so the crystal may be unstable against one.", "The values with spin–orbit coupling rest on a further run, with no atom moved. All the others leave it out. With Pa to Cm we haven't tested the coupling's effect on the formation energy against measurement, and it can differ much between functionals and between programs.", "The hull is built from a list of measured and predicted phases of these elements, in the same method. Most of those were relaxed by a learned potential and then loosely by DFT, which in a few left the potential's cell as it was.", "In our tests the cohesive energies of Th to Cm missed by up to 1 eV per atom.", "A label such as Sr1 counts that element's sites, in the structure's order.", "The formation energy is relative to fcc Sr (ferromagnetic in r²SCAN, unlike the real metal; the moments lower that metal by about 8 meV per Sr atom), α-U and O₂ molecules.", "A real form can lie above another if it is made at high pressure or temperature. DFT can also misrank two forms, as r²SCAN puts rutile above anatase, and hcp Co above bcc.", "Uranium has no stable isotope, so this crystal is radioactive.", "Where empty 5f levels set the gap, that in r²SCAN can be far narrower than a hybrid functional's, and we haven't tested it against measurement.", "With spin–orbit coupling a gap in r²SCAN is usually too narrow, so it needn't be nearer the real one than the gap without."], "structure": {"cell": {"a": 6.007, "b": 6.238, "c": 10.477, "beta": 124.59}, "sites": [["Sr", "2a", 0, 0, 0], ["Sr", "4e", 0.2288, 0.0508, 0.744], ["U", "2d", 0.5, 0, 0.5], ["O", "4e", 0.1671, 0.1768, 0.4487], ["O", "4e", 0.2505, 0.7264, 0.4243], ["O", "4e", 0.3935, 0.061, 0.2749]], "relaxed_in": "r²SCAN", "before_relaxation": {"source": "a measured one from the Crystallography Open Database", "space_group": "P2_1/c", "cell": {"a": 6.013, "b": 6.214, "c": 10.484, "beta": 124.75}, "sites": [["Sr", "2a", 0, 0, 0], ["Sr", "4e", 0.2312, 0.049, 0.744], ["U", "2d", 0.5, 0, 0.5], ["O", "4e", 0.1661, 0.1759, 0.4484], ["O", "4e", 0.2552, 0.7242, 0.4283], ["O", "4e", 0.3871, 0.0585, 0.2728]]}}, "values": {"formation_energy_eV_per_atom": -3.347, "energy_above_hull_meV_per_atom": 6, "cohesive_energy_eV_per_atom": 6.14, "band_gap_eV": 2.47, "gap_is_direct": false, "least_direct_gap_eV": 2.5, "density_g_per_cm3": 6.13, "volume_Å3_per_atom": 16.16, "magnetic_order": "none", "formation_energy_with_spin_orbit_eV_per_atom": -3.375, "band_gap_with_spin_orbit_eV": 2.17, "least_direct_gap_with_spin_orbit_eV": 2.2, "dimensions_of_bonding": 3, "is_polar": false, "nearest_neighbours_Å": {"U–O": 2.07, "Sr–O": 2.44}, "neighbours": {"Sr1": "6 O (2 at 2.44, 2 at 2.50 and 2 at 2.51 Å) [SrO₆ octahedron, angles 84 to 96°]", "Sr2": "8 O at 2.49 to 3.27 Å [1 more O at 3.70 Å]", "U": "6 O (2 at 2.07, 2 at 2.10 and 2 at 2.11 Å) [UO₆ octahedron]", "O1": "1 U at 2.07 Å and 4 Sr (2 at 2.44 to 2.51 and 2 at 2.92 to 3.00 Å)", "O2": "1 U at 2.11 Å and 4 Sr (3 at 2.50 to 2.75 and 1 at 3.27 Å)", "O3": "1 U at 2.10 Å and 3 Sr (1 at 2.49, 1 at 2.51 and 1 at 2.57 Å)"}, "shortest_distances_of_other_pairs_Å": {"Sr–Sr": 3.51, "Sr–U": 3.57}, "lowest_mixture_of_other_formulas": [{"formula": "Sr2UO5", "space_group": "P2_1/c", "share_of_atoms": 0.8, "formation_energy_eV_per_atom": -3.401, "structure_is_from": "the Materials Project"}, {"formula": "SrO", "space_group": "Fm-3m", "share_of_atoms": 0.2, "formation_energy_eV_per_atom": -2.976, "structure_is_from": "the Materials Project"}], "energy_above_that_mixture_meV_per_atom": -31}, "measured": ["Measured at an unlisted temperature: a = 6.013 Å, b = 6.214 Å, c = 10.484 Å and β = 124.75° (IJdo, Acta Crystallographica C, 1993; COD 2001752). The relaxed volume is 0.4% larger. In the measured cell, the relaxed fractional coordinates put every atom within 0.04 Å of its measured place.", "Measured on Sr3UO6 (P21): formation enthalpy -760.2 kcal/mol (298 K, solution calorimetry).", "Measured on Sr3UO6 (P21): formation enthalpy -3263.4 kJ/mol (298.15 K, weighted average of two sets of experiments, solution calorimetry).", "Measured: volume 16.09 Å³/atom (diffraction)."], "notes_on_the_results": {"notes": ["Through its 6 O, Sr1 shares faces with 2 Sr, edges with 4 Sr, and corners with 2 Sr (Sr–O–Sr 109°) and 6 U. Through its 8 O, Sr2 shares faces with 1 Sr and 1 U, edges with 6 Sr and 2 U, and corners with 7 Sr and 1 U. Through its 6 O, U shares faces with 2 Sr, edges with 4 Sr, and corners with 8 Sr.", "The crystal lies 6 meV per atom above another structure of this formula, one built by analogy with a form of Ca₃UO₆, in space group R-3. That structure has a formation energy of −3.353 eV per atom and 17.5 Å³ per atom, and is listed with 20 atoms in its primitive cell. On its own mesh of k-points, that structure's gap is 2.6 eV in r²SCAN.", "The relaxed crystal is itself among the listed phases, one from the Materials Project, and the Materials Project or the COD lists a sample in its space group.", "No moments survive from a start with parallel spins.", "The band gap is indirect, from Γ to the zone-boundary point k = (0.5, 0, 0). The least direct gap lies at Γ. Here k is in the reciprocal axes of the conventional cell."]}, "run_times": {"relaxation_and_ground_state": ["r²SCAN single point, 2 runs (20 atoms): 10 s (24 k-points) and 49 s (36 k-points, spin-polarised) on 4 vCPUs (AMD EPYC).", "r²SCAN single point (20 atoms, 120 k-points): 10 s on 16 vCPUs (AMD EPYC).", "r²SCAN relaxation (20 atoms, 36 k-points, 6 steps): 25 s on 16 vCPUs (AMD EPYC).", "r²SCAN single point with band energies (20 atoms, 36 k-points, bands at 92 k-points): 14 s on 16 vCPUs (AMD EPYC).", "r²SCAN single point with band energies (20 atoms, 36 k-points, bands at 21 k-points): 26 s on 4 vCPUs (AMD EPYC).", "r²SCAN+SOC single point with band energies, 2 runs (20 atoms, 24 k-points): 46 s (bands at 13 k-points) and 7.1 min (with a search for the band edges over many further k-points) on 16 vCPUs (AMD EPYC).", "Together these used 2.4 vCPU-hours."]}}